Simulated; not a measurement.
{"step": "cyclo[CH(Si)CHCHCHCH]* → (Cp)* + Si*", "abbreviations": {"Cp": "cyclopentadienyl, C5H5"}, "face": "tetragonal MoSi₂(112)", "about": "Part of a network of reactions for the thermal atomic layer deposition of MoSi2 on itself. The slab was cut from the crystal at rev-vdW-DF2's lattice (a = 3.215, c = 7.867 Å), and is 8.3 Å thick, with its lowest 57% of atoms held and Si outermost. In rev-vdW-DF2 it had the lowest surface energy of 19 endings of 9 low-index faces that aren't polar, each in its smallest cell, at chemical potentials midway between those of the film's equilibria with its two neighbouring solids. In rev-vdW-DF2's tests of this slab with Cl, CO and an adatom, a finer k-mesh than the energies' moved an energy of adsorption by up to 0.02 eV (1.8%), a wider cell (where the site was the same) by 0.03 eV (2.3%), and more held layers by 0.09 eV (7.4%), where the percentages are of those energies' mean size. Its outer atoms shift off their symmetric places, in patterns that lie within 0.02 eV a cell of one another. The film is taken to be this form of the crystal, though it may grow in another, or be amorphous.", "method": "Plane-wave PAW DFT in our DFT code. rev-vdW-DF2 made the structures and vibrations, from starts that learned potentials proposed, and r²SCAN+rVV10, optB88-vdW and RPBE are single points on those structures. optB88-vdW is close kin to rev-vdW-DF2, so their agreement shows little, and RPBE has no dispersion, so it binds large fragments too weakly. A star marks what is adsorbed. Each fragment is alone in its cell on a clean face, where a film that grows is crowded and rough. Energies are electronic, with no zero-point energy unless they say so. The slab is Mo24Si60, with its lowest 48 atoms held, in a cell of 1.24 nm² by 25 Å, with a dipole correction. Its k-mesh is 2×2 shifted for structures and 3×3 for energies, which are extrapolated from a Gaussian smearing of 0.2 eV. Each energy had a search for lower electronic states. rev-vdW-DF2's also tested for a magnet, and the other methods have spin only where it found one. Wavenumbers are with the slab held still, so by the reduced mass the stretch of a bond to one of its atoms is too low, by up to about half where that atom is much the lighter. Reactants and products are each at their lowest found, and apart, from runs that aren't among those timed here. Atoms count as bonded within 1.22 times the sum of their covalent radii plus 0.1 Å, and hollows of different stacking aren't told apart.", "search": "The learned potential PET-MAD began 18 scans and 40 guesses with the bonds half made, and refined the lowest, which it also tried at 24 other places. Another learned potential climbed from 32 copies of the lowest tops. DFT tried 3 of the lowest paths, and a lower one may exist. Moves between sites and conformers are taken to be faster than the step. One calculator jumped between all these structures, which is the likely cause of any warning on its trajectory's energy.", "known_errors": ["Against 15 barriers of small molecules on Ru, Rh, Ir and NiAl, derived from measurements (three are those of functionals that match molecular beams, one of them RPBE), the mean absolute error was 0.41 eV (46% of the mean size) in rev-vdW-DF2, 0.50 (55%) in r²SCAN+rVV10, 0.35 (39%) in optB88-vdW and 0.16 (18%) in RPBE. On average rev-vdW-DF2 put the 7 from the gas 0.56 eV (77%) too low, the 5 splittings on the surface 0.29 eV (31%) too low and the 3 recombinations 0.28 eV (22%) too high. In rev-vdW-DF2, 29 differences between them of over 0.2 eV (0.87 on average) were 58% off, and 86% had the right sign. So rev-vdW-DF2 missed our pass mark (0.2 eV and 25%, with differences under 50% off and 85% right in sign). RPBE met it. Trends between faces are barely tested. No measured case had a halogen, a precursor or a large ligand, or was on Mo or a silicide.", "A random 162 steps were searched again on PET-MAD alone, about three times as hard and from another seed. In rev-vdW-DF2 its top was over 0.1 eV lower (about 14% of a typical barrier) in 24, and that much higher in 11. Only 10 of the lower ones were converged saddles that lead to the products, and those were at most 0.5 eV lower.", "As a test of the program alone, VASP made r²SCAN+rVV10 single points on the same structures for 1099 steps of smaller fragments without spin. Its barriers differed from our DFT code's by a mean 0.004 eV (0.6% of their mean size), and by at most 0.03."], "outcome": "The top is a saddle that was converged on DFT's forces, with a negative curvature along its mode. DFT relaxations from its two sides gave the structures before and after it. Those could stop at 0.05 eV/Å, so either may be a shelf and no true minimum.", "top_above_the_reactants_eV": {"rev-vdW-DF2": 0.45, "r²SCAN+rVV10": 0.49, "optB88-vdW": 0.39, "RPBE": 0.27, "range": "0.22 eV, 55% of their mean size (0.10 eV without RPBE)"}, "reaction_energy_eV": {"rev-vdW-DF2": -0.04, "r²SCAN+rVV10": -0.03, "optB88-vdW": -0.11, "RPBE": -0.05, "range": "0.08 eV, of values near zero (0.08 eV without RPBE)", "signs": "too near zero to tell"}, "rates": {"about": "By transition-state theory, at kT/h over the highest in free energy of the top and the two sides, with no tunnelling, diffusion or count of equivalent paths. Where two fragments meet, a constant is per site, and is to be multiplied by both coverages. The adsorbate's atoms vibrate harmonically on a rigid slab, with imaginary modes and those under 50 cm⁻¹ raised to that, which understates the entropy of what is loosely bound.", "°C": [200, 300, 400], "forward": {"rev-vdW-DF2_zero_point_change_to_the_top_eV": -0.04, "rev-vdW-DF2_prefactor_over_the_top_at_300_°C_per_s": "9.5e+13", "log10_rate_constant_per_s": {"rev-vdW-DF2": [9.5, 10.4, 11.0], "r²SCAN+rVV10": [9.1, 10.0, 10.7], "optB88-vdW": [10.1, 10.9, 11.4], "RPBE": [11.4, 11.9, 12.3], "range": [2.3, 1.9, 1.6], "range_without_RPBE": [1.0, 0.9, 0.7]}}, "backward": {"rev-vdW-DF2_zero_point_change_to_the_top_eV": -0.02, "rev-vdW-DF2_prefactor_over_the_top_at_300_°C_per_s": "5.8e+13", "log10_rate_constant_per_s": {"rev-vdW-DF2": [8.8, 9.7, 10.4], "r²SCAN+rVV10": [8.4, 9.4, 10.1], "optB88-vdW": [8.6, 9.5, 10.2], "RPBE": [10.6, 11.2, 11.6], "range": [2.2, 1.8, 1.5], "range_without_RPBE": [0.4, 0.3, 0.3]}}}, "in_rev-vdW-DF2": {"apart": {"cyclo[CH(Si)CHCHCHCH]*": "Si to 2 Mo and 5 Si; C to 1 Si (×2)", "(Cp)*": "C to 1 Si (×3)", "Si*": "Si to 1 Mo and 4 Si"}, "along_the_path": {"before": {"eV_against_the_top_on_the_structures_mesh": -0.42, "parting_Si1–C2_Å": 1.88, "bonded": "Si to 2 Mo and 5 Si; C to 1 Si (×2)"}, "top": {"eV_against_the_top_on_the_structures_mesh": 0.0, "parting_Si1–C2_Å": 2.36, "bonded": "Si to 2 Mo and 5 Si; C to 1 Si"}, "after": {"eV_against_the_top_on_the_structures_mesh": -0.15, "parting_Si1–C2_Å": 3.11, "bonded": "Si to 2 Mo and 4 Si; C to 1 Si"}}, "at_the_top": {"bonds_to_the_slab_Å": {"Si1–Si(s)": [2.36, 2.43, 2.55, 2.78, 2.92], "Si1–Mo(s)": [2.84, 2.98], "C10–Si(s)": [2.0]}, "own_bonds_Å": {"Si1–C2": 2.36, "C2–C4": 1.4, "C4–C6": 1.42, "C6–C8": 1.38, "C2–C10": 1.51, "C8–C10": 1.47}, "bader_charge_e": -0.51, "bader_charges_e": {"Si1": 0.04, "C2": -0.17, "C4": -0.03, "C6": -0.03, "C8": -0.04, "C10": -0.53}, "work_function_eV": {"clean": 4.58, "with_it": 4.09}, "d_band_centre_of_the_bonded_atoms_when_clean_eV": -0.28, "largest_move_of_a_slab_atom_Å": 0.56, "wavenumbers_cm-1": "84i 56 70 118 144 225 249 280 292 534 621 720 778 793 807 849 868 904 930 978 1047 1053 1091 1185 1260 1351 1383 1472 2946 3073 3110 3121 3134", "structure_Å": "Si1 0.00 0.00 0.43; C2 -0.98 0.46 2.53; H3 -0.26 1.26 2.70; C4 -0.96 -0.78 3.20; H5 -0.07 -1.24 3.62; C6 -2.26 -1.36 3.15; H7 -2.51 -2.35 3.51; C8 -3.13 -0.47 2.56; H9 -4.19 -0.63 2.38; C10 -2.40 0.74 2.12; H11 -2.79 1.70 2.49; Si(s) 0.01 -0.15 -1.93; Mo(s) -0.77 2.25 -1.13; Mo(s) 2.39 -0.90 -1.12; Si(s) -1.64 -1.74 -0.47; Si(s) 1.69 1.53 -0.42; Si(s) -2.60 0.95 0.15; Si(s) 1.03 -2.71 0.12"}}, "notes_on_the_results": {"doubts": ["(Cp)* moves an atom of the slab by 1.29 Å, so it doesn't simply lie on the face as that was cut."]}, "run_times": ["a search for a fragment's poses with the learned potential PET-MAD (95 atoms): 851 s on 16 vCPUs (AMD EPYC).", "a search for a step's saddles with the learned potential PET-MAD (95 atoms): 462 s on 16 vCPUs (AMD EPYC).", "rev-vdW-DF2 search for a saddle and its ends in our DFT code, with the learned potential PET-MAD choosing the steps, 2 runs (95 atoms): 511 to 2,166 s each on 16 vCPUs (AMD EPYC, Intel Xeon).", "rev-vdW-DF2 relaxation of a slab in our DFT code (84 atoms): 23 s on 16 vCPUs (AMD EPYC).", "rev-vdW-DF2 single point on a slab in our DFT code, with a search for lower electronic states, 3 runs (84 to 95 atoms): 16 to 549 s each on 16 vCPUs (AMD EPYC).", "r²SCAN+rVV10 single point on a slab in our DFT code, with a search for lower electronic states, 2 runs (84 to 95 atoms): 92 to 109 s each on 16 vCPUs (AMD EPYC).", "optB88-vdW single point on a slab in our DFT code, with a search for lower electronic states, 2 runs (84 to 95 atoms): 29 to 48 s each on 16 vCPUs (AMD EPYC).", "RPBE single point on a slab in our DFT code, with a search for lower electronic states, 2 runs (84 to 95 atoms): 36 to 41 s each on 16 vCPUs (AMD EPYC).", "searches for saddles and their ends with a learned potential, and not DFT (95 atoms): 48 s on one shared H100.", "rev-vdW-DF2 force constants of an adsorbate by finite differences in our DFT code, 2 runs (95 atoms): 677 to 1,014 s each on 16 vCPUs (AMD EPYC, Intel Xeon)."]}